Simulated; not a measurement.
{"formula": "Bi7IrBr12", "space_group": "R-3m", "property": "Bader charges", "method": {"name": "r²SCAN+rVV10, with Bader's analysis of the density", "program": "our DFT code", "known_error": "In our tests on over 100 crystals, our DFT code's and VASP's mean charges of an element differed by 0.01 e in the median, and by about 0.3 e at most, in perchlorates, where our DFT code's match a calculation with all the electrons."}, "notes": ["Sites are numbered by element in the order of the structure's list, and are given only where an element's atoms differ by 0.05 e or more.", "A Bader charge is not an oxidation state: in a salt it's usually smaller, and in an alloy it also counts how the atoms share the space.", "Our own script averages the atoms' charges, and gives any maximum of the density on a bond between two like atoms of a non-metal or metalloid to those atoms.", "The values leave out spin–orbit coupling.", "The remaining notes are on the crystal's structure and ground state.", "Without spin–orbit coupling, the gap in r²SCAN+rVV10 of a compound of Pb, Bi or Po can be far wider than the real one, as it is in PbTe and Bi₂Te₃.", "With spin–orbit coupling a gap in r²SCAN+rVV10 is usually too narrow, so it needn't be nearer the real one than the gap without."], "values": {"mean_charges_e": {"Bi": 1.09, "Ir": -1.26, "Br": -0.53}, "charges_of_unlike_sites_e": {"Bi1": 1.5, "Bi2": 1.02}, "mean_basin_volumes_Å3": {"Bi": 25.8, "Ir": 25.1, "Br": 38.1}}, "structure": {"cell": {"a": 14.88, "c": 10.445}, "sites": [["Bi", "3a", 0, 0, 0], ["Bi", "18h", 0.0867, 0.9133, 0.3567], ["Ir", "3b", 0, 0, 0.5], ["Br", "18g", 0.2772, 0, 0.5], ["Br", "18h", 0.0922, 0.9078, 0.8446]], "relaxed_in": "r²SCAN+rVV10", "starting_structure": "a calculated one from the Alexandria database"}, "ground_state": {"method": "r²SCAN+rVV10", "program": "our DFT code", "energy_above_hull_meV_per_atom": 7, "magnetic_order": "none"}, "notes_on_the_results": {"notes": ["The remaining notes are on the crystal's structure and ground state.", "The crystal's relaxation began in space group R-3 with 20 atoms in the primitive cell, and ended within 0.03 Å of the higher symmetry of space group R-3m."]}, "run_times": {"this_property": ["Our DFT code, r²SCAN+rVV10 single point with Bader charges (20 atoms, 4×4×4 k-mesh): 23 s on 16 vCPUs (Intel Xeon)."]}}